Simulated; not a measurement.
{"material": "amorphous SiO₂/largely crystalline HfO₂ with an oxide layer of 50% Ca and 50% Pb", "family": "dipole layers between amorphous silica and largely crystalline hafnia", "design": {"dopant": "Ca", "codopant": "Pb", "share": 50}, "added_cations_1e14_per_cm2": {"Ca": 3.63, "Pb": 3.63}, "method": "Learned potentials made this structure. NEP89 quenched the two films, and PET-MAD relaxed them, and then, with every mass set to 25 u, melted the middle of the stack at 5000 K, held it at 3200 K for 4.5 ps, cooled it to 1400 K in 9 ps and then to 100 K, and relaxed it. r²SCAN at 500 eV (PAW, Γ point, dipole correction) then relaxed it for up to 12 steps, towards 0.12 eV/Å. Atoms tagged 0 stayed where the potentials put them, and those tagged 2 moved as one body. The undoped stacks' and crystalline oxides' values were calculated beforehand in the DFT code, with the same PAW files. A threshold shift is the vacuum step of a blank, which is the same stack with a layer of HfO₂, less this stack's.", "check_against_measurements": "This method missed its check: for six elements, differences between mean shifts were 0.32 V off, where 0.25 was allowed and predicting no change gives 0.44. That supports a large change's direction, and not its size. The other quantities are unchecked. No measured shift was compared for Ca. No measured shift was compared for Pb.", "limits": "There is no silicon channel, gate metal or fixed charge, and the layer was put at the interface by hand. The potentials have no explicit long-range electrostatics. PET-MAD's energies favour large dipoles more than r²SCAN's do, so it probably exaggerates differences between layers. The slab's free faces can set its gap. The melt's height is fixed by an assumed volume for each oxide, which the added thickness mostly repeats.", "note": "This is one small glass. Its step scatters from glass to glass by 0.6 to 1.2 V, depending on the layer, so only the mean of many is a prediction. A state's shares are as the DFT code divides it among the atoms, and another division would give other shares.", "zero_of_the_shifts": "The blank only adds HfO₂ to HfO₂, which should shift nothing, yet its vacuum step lies 0.26 ± 0.05 V from that of the stack with no layer, for an unknown cause. So the zero of these shifts is unsure by about that much, and those from the blank were mostly more negative than the measured ones.", "threshold_shift_of_all_cells_V": {"mean": -0.841, "standard_error": 0.073, "cells": 128, "mean_from_the_stack_with_no_layer": -0.576}, "r2SCAN": {"vacuum_step_hafnia_less_silica_eV": -0.282, "slab_gap_eV": 3.658, "highest_filled_state_shares": {"Si": 0.01, "O": 0.76, "Hf": 0.03, "Ca": 0.01, "Pb": 0.19}, "lowest_empty_state_shares": {"Si": 0.02, "O": 0.4, "Hf": 0.04, "Ca": 0.02, "Pb": 0.52}, "threshold_shift_V": -1.559, "largest_force_left_eV_per_angstrom": 0.079, "dopants": {"Ca": {"effective_coordination_number": 4.31, "oxygen_bond_angstrom": 2.312, "share_of_its_oxygens_on_Si": 0.73, "share_of_its_oxygens_on_Hf": 0.33}, "Pb": {"effective_coordination_number": 3.29, "oxygen_bond_angstrom": 2.36, "share_of_its_oxygens_on_Si": 0.45, "share_of_its_oxygens_on_Hf": 0.55}}, "Si_O_Si_bridges": 42, "oxygens_on_one_Si": 12, "O_O_bonds": 0}, "structure_from_the_learned_potentials": {"cell_angstrom": [10.5, 10.5, 29.0], "elements": "Si O O O O Si Si O O O Si O Si O O Si Si O Si Si O O O O O O O Si O O Si O O O O O O O Si O Si Si O O Si O Si O O O O Si O O O O Si O O O Si O O Si O O Si O O Si Si Si O O O O Hf O O Hf Hf O O O O O Hf O O O O O Hf O O O Hf O O O O O O Hf O O Hf Hf Hf O O O O O Hf O O Hf Hf Hf O O Hf O O Hf O O O O Hf Hf O O Hf O Hf O Hf Hf O Hf Hf O Ca Ca O O O Pb Pb Ca O O Ca O Pb Pb O O", "tags": "1111101001001000110101010100110100111100100110101001001000011110010110111121112112111211121211222122111121221212211111122222212121221122221222221111111111111111", "positions_angstrom": [[9.291, 4.371, 11.428], [7.998, 4.632, 12.314], [1.72, 8.922, 12.765], [7.151, 1.345, 12.792], [9.79, 1.114, 13.034], [1.683, 9.349, 5.852], [9.209, 6.815, 9.537], [3.358, 4.165, 8.447], [4.925, 0.256, 5.609], [8.653, 7.954, 10.562], [9.61, 0.079, 6.036], [5.833, 0.377, 8.076], [3.365, 2.49, 11.546], [0.012, 7.313, 8.728], [5.95, 8.423, 5.28], [5.747, 9.278, 8.346], [8.035, 1.946, 9.91], [2.846, 3.99, 11.922], [7.364, 8.308, 6.124], [6.716, 5.656, 12.378], [2.105, 6.207, 7.695], [1.677, 6.23, 12.644], [8.967, 1.576, 5.858], [9.054, 3.067, 10.52], [4.511, 8.769, 7.4], [5.511, 8.537, 9.761], [7.072, 8.589, 7.707], [4.584, 9.181, 5.806], [8.668, 0.636, 10.692], [2.408, 1.376, 12.138], [1.116, 0.447, 8.157], [4.834, 2.541, 12.235], [8.209, 4.13, 6.548], [3.106, 8.949, 5.128], [0.238, 4.038, 12.122], [6.092, 6.034, 10.895], [5.761, 5.096, 13.46], [6.498, 1.988, 10.358], [8.014, 2.541, 6.78], [8.266, 6.064, 8.448], [8.618, 7.991, 12.201], [0.682, 6.831, 7.323], [0.907, 7.991, 6.245], [9.938, 7.516, 12.972], [5.875, 1.4, 11.774], [1.533, 2.036, 8.142], [8.488, 0.524, 12.371], [8.243, 2.182, 8.352], [1.551, 5.208, 10.125], [2.145, 10.183, 7.164], [6.48, 2.259, 6.372], [8.236, 10.325, 16.654], [10.131, 0.107, 7.593], [10.202, 5.732, 6.667], [7.353, 7.139, 12.794], [7.892, 6.78, 5.955], [8.597, 5.654, 6.899], [3.987, 2.076, 7.182], [8.492, 9.428, 5.716], [9.605, 5.673, 10.586], [1.568, 4.942, 11.728], [3.816, 6.474, 9.627], [7.766, 1.265, 16.049], [5.31, 1.259, 6.813], [0.48, 10.253, 5.158], [3.471, 2.147, 9.924], [3.064, 2.584, 8.38], [1.275, 10.494, 9.684], [4.309, 7.775, 11.873], [2.675, 5.5, 9.015], [4.958, 7.168, 10.536], [1.06, 7.617, 13.322], [4.126, 8.778, 16.584], [4.104, 2.674, 19.561], [1.921, 9.321, 22.058], [7.153, 2.485, 19.468], [5.997, 7.504, 16.802], [3.465, 7.923, 19.967], [8.92, 9.321, 22.056], [3.668, 9.419, 18.522], [1.644, 6.908, 19.647], [3.672, 8.995, 23.87], [4.562, 6.685, 15.42], [5.633, 8.309, 18.678], [2.041, 8.117, 17.957], [1.917, 1.349, 21.856], [0.371, 4.162, 17.926], [0.348, 5.261, 20.253], [3.752, 0.185, 20.255], [5.42, 4.07, 22.056], [7.109, 5.752, 20.256], [8.921, 4.073, 22.06], [5.242, 6.726, 19.807], [10.498, 7.891, 20.127], [3.67, 1.302, 23.811], [0.169, 6.554, 23.821], [3.672, 10.434, 22.34], [10.205, 3.475, 16.247], [7.171, 6.553, 23.816], [1.922, 4.073, 22.055], [10.377, 0.106, 20.249], [9.601, 9.832, 15.946], [5.184, 0.453, 18.021], [5.579, 1.325, 19.739], [0.173, 3.743, 23.87], [0.21, 6.202, 17.982], [5.42, 7.849, 23.446], [0.17, 10.436, 22.341], [9.037, 6.089, 19.592], [7.169, 3.743, 23.872], [0.166, 2.541, 19.346], [0.17, 8.997, 23.869], [8.918, 1.349, 21.86], [3.643, 5.372, 20.028], [3.965, 4.241, 18.181], [5.39, 5.804, 17.993], [2.182, 3.222, 18.139], [8.932, 1.694, 19.736], [8.988, 9.213, 19.758], [8.92, 7.849, 23.447], [8.922, 6.6, 21.862], [3.672, 6.553, 23.818], [5.42, 2.598, 23.446], [5.418, 1.348, 21.86], [0.17, 1.303, 23.813], [2.173, 1.691, 19.531], [7.169, 8.994, 23.871], [2.706, 5.49, 17.129], [5.418, 6.596, 21.863], [4.943, 3.371, 16.618], [8.921, 2.598, 23.446], [1.92, 7.85, 23.45], [2.259, 0.375, 18.164], [7.329, 10.428, 20.304], [0.171, 5.188, 22.347], [5.422, 9.32, 22.054], [3.671, 5.187, 22.345], [7.171, 1.302, 23.817], [2.748, 7.286, 16.28], [7.171, 5.185, 22.344], [1.919, 6.6, 21.865], [1.921, 2.598, 23.442], [7.172, 10.436, 22.343], [3.67, 3.744, 23.87], [0.461, 1.517, 11.149], [10.11, 1.462, 15.254], [8.435, 7.731, 18.562], [8.869, 4.392, 18.516], [7.596, 6.452, 16.19], [5.454, 8.811, 13.418], [7.686, 4.213, 16.558], [9.602, 7.554, 16.402], [8.162, 9.47, 12.664], [8.733, 0.162, 18.238], [2.921, 9.784, 11.188], [7.069, 9.222, 16.419], [5.405, 1.173, 15.974], [4.073, 4.58, 14.687], [1.213, 7.405, 14.946], [5.142, 10.481, 11.761]]}, "structure_after_r2SCAN": {"cell_angstrom": [10.5, 10.5, 29.0], "elements": "Si O O O O Si Si O O O Si O Si O O Si Si O Si Si O O O O O O O Si O O Si O O O O O O O Si O Si Si O O Si O Si O O O O Si O O O O Si O O O Si O O Si O O Si O O Si Si Si O O O O Hf O O Hf Hf O O O O O Hf O O O O O Hf O O O Hf O O O O O O Hf O O Hf Hf Hf O O O O O Hf O O Hf Hf Hf O O Hf O O Hf O O O O Hf Hf O O Hf O Hf O Hf Hf O Hf Hf O Ca Ca O O O Pb Pb Ca O O Ca O Pb Pb O O", "tags": "1111101001001000110101010100110100111100100110101001001000011110010110111121112112111211121211222122111121221212211111122222212121221122221222221111111111111111", "positions_angstrom": [[9.256, 4.416, 11.441], [7.942, 4.662, 12.311], [1.415, 8.982, 12.326], [7.078, 1.351, 12.779], [9.699, 1.297, 13.023], [1.683, 9.349, 5.852], [9.194, 6.842, 9.528], [3.358, 4.165, 8.447], [4.925, 0.256, 5.609], [8.591, 8.006, 10.489], [9.61, 0.079, 6.036], [5.833, 0.377, 8.076], [3.347, 2.524, 11.555], [0.012, 7.313, 8.728], [5.95, 8.423, 5.28], [5.747, 9.278, 8.346], [8.036, 1.999, 9.917], [2.796, 4.018, 11.924], [7.364, 8.308, 6.124], [6.666, 5.695, 12.407], [2.105, 6.207, 7.695], [1.644, 6.301, 12.62], [8.967, 1.576, 5.858], [9.063, 3.121, 10.507], [4.511, 8.769, 7.4], [5.505, 8.517, 9.75], [7.072, 8.589, 7.707], [4.584, 9.181, 5.806], [8.637, 0.68, 10.696], [2.416, 1.392, 12.147], [1.116, 0.447, 8.157], [4.825, 2.614, 12.208], [8.209, 4.13, 6.548], [3.106, 8.949, 5.128], [0.195, 4.11, 12.162], [5.993, 6.001, 10.93], [5.784, 5.213, 13.596], [6.5, 2.098, 10.343], [8.014, 2.541, 6.78], [8.266, 6.064, 8.448], [8.555, 8.035, 12.128], [0.682, 6.831, 7.323], [0.907, 7.991, 6.245], [9.825, 7.423, 12.875], [5.839, 1.455, 11.721], [1.533, 2.036, 8.142], [8.447, 0.589, 12.379], [8.243, 2.182, 8.352], [1.529, 5.211, 10.11], [2.145, 10.183, 7.164], [6.48, 2.259, 6.372], [7.963, 10.994, 16.534], [10.131, 0.107, 7.593], [10.202, 5.732, 6.667], [7.271, 7.215, 12.708], [7.892, 6.78, 5.955], [8.597, 5.654, 6.899], [3.987, 2.076, 7.182], [8.492, 9.428, 5.716], [9.574, 5.717, 10.597], [1.529, 4.987, 11.724], [3.785, 6.494, 9.634], [7.506, 1.941, 15.935], [5.31, 1.259, 6.813], [0.48, 10.253, 5.158], [3.451, 2.161, 9.927], [3.064, 2.584, 8.38], [1.28, 10.491, 9.667], [4.27, 7.818, 11.887], [2.675, 5.5, 9.015], [4.913, 7.185, 10.561], [0.926, 7.726, 13.117], [3.923, 9.354, 16.468], [3.78, 3.304, 19.435], [1.596, 9.996, 21.916], [6.816, 3.141, 19.294], [5.774, 8.183, 16.758], [3.132, 8.585, 19.805], [8.594, 9.996, 21.915], [3.338, 10.073, 18.363], [1.32, 7.563, 19.502], [3.346, 9.67, 23.729], [4.394, 7.31, 15.182], [5.378, 8.984, 18.62], [1.762, 8.713, 17.739], [1.592, 2.024, 21.715], [0.047, 4.792, 17.784], [0.014, 5.926, 20.115], [3.424, 0.826, 20.103], [5.095, 4.745, 21.915], [6.79, 6.43, 20.111], [8.596, 4.748, 21.918], [4.909, 7.388, 19.681], [10.192, 8.567, 19.956], [3.345, 1.978, 23.669], [-0.156, 7.23, 23.68], [3.347, 11.109, 22.198], [9.917, 4.133, 16.085], [6.845, 7.228, 23.674], [1.596, 4.748, 21.913], [10.053, 0.771, 20.106], [9.32, 10.479, 15.835], [4.844, 1.098, 17.868], [5.261, 1.96, 19.593], [-0.152, 4.418, 23.728], [-0.028, 6.828, 17.834], [5.095, 8.524, 23.305], [-0.156, 11.111, 22.199], [8.708, 6.742, 19.447], [6.844, 4.419, 23.73], [-0.171, 3.192, 19.197], [-0.156, 9.672, 23.728], [8.593, 2.025, 21.718], [3.312, 6.026, 19.873], [3.67, 4.861, 18.074], [5.079, 6.483, 17.853], [1.869, 3.882, 18.037], [8.591, 2.36, 19.609], [8.674, 9.881, 19.626], [8.594, 8.525, 23.306], [8.596, 7.276, 21.721], [3.346, 7.228, 23.677], [5.094, 3.273, 23.304], [5.093, 2.023, 21.718], [-0.155, 1.978, 23.671], [1.838, 2.325, 19.402], [6.843, 9.67, 23.729], [2.498, 6.05, 16.875], [5.093, 7.272, 21.721], [4.684, 3.979, 16.531], [8.595, 3.273, 23.304], [1.594, 8.526, 23.309], [1.916, 1.007, 18.031], [7.012, 11.116, 20.158], [-0.154, 5.863, 22.206], [5.096, 9.995, 21.913], [3.346, 5.862, 22.204], [6.846, 1.977, 23.676], [2.551, 7.852, 16.123], [6.846, 5.86, 22.203], [1.594, 7.276, 21.724], [1.595, 3.273, 23.301], [6.846, 11.111, 22.202], [3.345, 4.419, 23.729], [0.462, 1.431, 11.195], [9.805, 2.117, 15.128], [8.144, 8.389, 18.397], [8.545, 5.074, 18.348], [7.344, 7.156, 16.023], [5.437, 8.843, 13.481], [7.375, 4.885, 16.356], [9.38, 8.198, 16.283], [8.24, 9.518, 12.66], [8.433, 0.819, 18.109], [2.972, 9.815, 11.095], [6.772, 9.924, 16.297], [5.158, 1.768, 15.806], [3.853, 5.109, 14.628], [1.092, 7.828, 14.741], [5.103, 10.557, 11.611]]}, "run_times": ["melt and quench of 2 cells with the learned potential PET-MAD, 64 runs (160 atoms): 2,418 to 5,605 s each on 4 vCPUs (AMD EPYC, Intel Xeon).", "r²SCAN relaxation, 128 runs (160 atoms): 101 to 1,026 s each on 16 vCPUs (AMD EPYC, Intel Xeon).", "HSE06 single point, 4 runs (160 atoms): 413 to 654 s each on 16 vCPUs (AMD EPYC)."]}